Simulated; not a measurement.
{"formula": "ZnBe2S3", "space_group": "Fdd2", "property": "dielectric response", "method": {"name": "r²SCAN perturbation theory, at 0 K", "program": "dft", "known_error": "In our tests against measurements, in r²SCAN, electronic permittivities of main-group and closed-shell compounds were typically 4% too high (65 crystals), and static ones under 20 were 4% off (85, mostly measured at room temperature)."}, "notes": ["The indices and the reflectance, at normal incidence, hold well below the gap and above the vibrations, and the polarisability is by Clausius and Mossotti's relation. A single permittivity is a mean over directions, and the single index and the reflectance follow from the mean electronic permittivity. The principal indices are listed lowest first, and the birefringence is their spread.", "Tensors have x along a and y in the plane of a and b, and a Born tensor is that of the atom at its site's listed position, with a row for each direction of the field. An element's sites are numbered in the structure's order.", "The listed frequencies are harmonic, at Γ and transverse, with each degenerate set given once. Stability away from Γ wasn't calculated.", "The static permittivity is for a cell that keeps its shape, so it leaves out any part from a piezoelectric strain.", "The remaining notes are on the crystal's structure and ground state.", "The gap in r²SCAN is typically 20 to 30% too narrow, by our tests."], "caution": "Some of these results are doubtful; see the notes after them.", "structure": {"cell": {"a": 7.148, "b": 21.424, "c": 10.031}, "sites": [["Zn", "16b", 0.0017, 0.1696, 0], ["Be", "8a", 0, 0, 0.0005], ["Be", "8a", 0, 0, 0.4999], ["Be", "16b", 0.0009, 0.1656, 0.4991], ["S", "16b", 0.0018, 0.2576, 0.1332], ["S", "16b", 0.0161, 0.4212, 0.6233], ["S", "16b", 0.0162, 0.0825, 0.6174]], "relaxed_in": "r²SCAN", "starting_structure": "a calculated one from the Alexandria database"}, "values": {"static_permittivity": 7.75, "electronic_permittivity": 5.14, "ionic_permittivity": 2.61, "refractive_index": 2.27, "principal_refractive_indices": [2.259, 2.271, 2.273], "birefringence": 0.014, "reflectance_below_the_gap": 0.151, "electronic_polarisability_Å3_per_formula_unit": 13.3, "static_permittivity_tensor": [[7.8, 0, 0], [0, 7.74, 0], [0, 0, 7.71]], "electronic_permittivity_tensor": [[5.17, 0, 0], [0, 5.16, 0], [0, 0, 5.1]], "born_charges_e": [{"site": "Zn", "mean": 1.89, "tensor": [[1.9, -0.03, -0.01], [0.04, 1.92, 0.01], [-0.01, -0.03, 1.85]]}, {"site": "Be1", "mean": 1.73, "tensor": [[1.76, 0.12, 0], [-0.09, 1.73, 0], [0, 0, 1.7]]}, {"site": "Be2", "mean": 1.76, "tensor": [[1.83, -0.13, 0], [0.09, 1.79, 0], [0, 0, 1.67]]}, {"site": "Be3", "mean": 1.73, "tensor": [[1.68, 0.04, 0], [-0.06, 1.7, 0.05], [0.01, -0.08, 1.81]]}, {"site": "S1", "mean": -1.78, "tensor": [[-1.87, 0, -0.02], [0.01, -1.71, 0.12], [-0.01, 0.11, -1.78]]}, {"site": "S2", "mean": -1.81, "tensor": [[-1.8, 0.05, -0.11], [0.01, -1.82, 0.13], [-0.11, 0.11, -1.8]]}, {"site": "S3", "mean": -1.78, "tensor": [[-1.7, -0.03, -0.09], [-0.02, -1.86, 0], [-0.11, 0, -1.78]]}], "infrared_active_frequencies_cm-1": [88, 96, 101, 117, 122, 124, 148, 157, 158, 170, 188, 195, 214, 232, 237, 252, 257, 259, 285, 294, 303, 316, 319, 323, 330, 331, 331, 333, 344, 357, 361, 362, 364, 467, 470, 477, 479, 489, 495, 501, 514, 518, 528, 532, 538, 540, 555, 561, 563, 565, 565, 609], "permittivity_that_each_adds": [0.0, 0.0, 0.0, 0.0, 0.0, 0.0, 0.1, 0.1, 0.07, 0.07, 0.02, 0.08, 0.0, 0.03, 0.0, 0.05, 0.02, 0.0, 0.04, 0.0, 0.05, 0.0, 0.05, 0.0, 0.01, 0.01, 0.02, 0.03, 0.06, 0.07, 0.0, 0.03, 0.0, 0.08, 0.0, 0.0, 0.08, 0.01, 0.06, 0.12, 0.21, 0.29, 0.0, 0.15, 0.17, 0.01, 0.19, 0.14, 0.15, 0.0, 0.01, 0.0], "other_optical_frequencies_cm-1": [109, 114, 135, 185, 208, 233, 308, 325, 332, 349, 356, 363, 478, 513, 540, 574, 598], "highest_polar_longitudinal_frequency_cm-1": 622}, "ground_state": {"method": "r²SCAN", "program": "dft", "energy_above_hull_meV_per_atom": 19, "magnetic_order": "none"}, "notes_on_the_results": {"notes": ["The k-mesh may be coarse for the vibrations. It wasn't refined further, since a small error in their forces would change the static permittivity by under 4%.", "Of the 2.61 that the ions add to the mean permittivity, 0.29 comes from the vibration at 518 cm⁻¹ (kinetic energy 81% Be and 19% S). The lowest vibration that adds 0.1 or more is at 157 cm⁻¹ (55% S, 33% Zn and 13% Be), and adds 0.10. The polar vibrations' mean frequency, weighted by what each adds and taken over inverse squares, is 306 cm⁻¹.", "The lowest optical vibration's kinetic energy is 66% Zn and 31% S, and the highest one's 85% Be and 15% S."]}, "run_times": {"this_property": ["r²SCAN DFPT Γ-point phonons, permittivity and Born charges with their ground state (24 atoms, 32 k-points, further k-points of its own for the field's response): 78 s on 16 vCPUs (AMD EPYC)."]}}